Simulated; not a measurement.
{"formula": "BaSm2ZnO5", "space_group": "Pnma", "property": "lattice thermal conductivity", "of": {"temperature_K": 300}, "method": {"name": "the phonons' Boltzmann equation with three-phonon, four-phonon and isotope scattering, and wave-like tunnelling between branches, on forces from r²SCAN", "program": "Our DFT code, phono3py 4.13 and FourPhonon 1.3, with our own scripts for the force constants", "known_error": "In our test of r²SCAN near 300 K on 44 crystals that are bonded in three dimensions, it lay typically 13% above single crystals' measured values and 50% above polycrystals', and one in ten was off by a factor of 2."}, "notes": ["The conductivity is a mean over directions, for the perfect lattice as it is at 0 K, whether or not that survives to this temperature.", "The force constants were fitted to the forces in 40 randomly displaced supercells, with Born charges found by perturbation theory in our DFT code with r²SCAN.", "The strongest bonds set the cubic forces' share, which says little of a loosely held atom.", "The carriers' medians are weighted by the heat that each mode carries, and that of the free path needn't be the product of the other two. These medians follow whichever modes still carry the heat, so more scattering can raise them.", "Branches are counted from the lowest at each wavevector.", "The phonons' mesh has 147 wavevectors, and a listed mode's share of the heat is that of all its equivalent wavevectors together. The modes nearest Γ also stand for the longer waves that the mesh misses, so their shares, and those of the lowest frequencies, depend on the mesh.", "Tunnelling between branches is in the conductivity, and is left out of the shares of the heat and of the medians.", "The 4f levels of Sm, which scatter phonons and hold heat in a real crystal, are left out.", "An element's sites are numbered in the order in which the structure lists them.", "Wavevectors q are in the reciprocal axes of the conventional cell.", "Our tests of these vibrations against measurement had no crystal with a partly filled 4f shell in the core.", "The remaining notes are on the crystal's structure and ground state.", "Sm is calculated as trivalent, with its 4f electrons held in the core, so their moment and levels are left out. Its PAW file is pslibrary's, regenerated with an added f projector that was set by agreement with VASP.", "Sm's empty 4f level may really lie below the conduction band, and narrow the gap.", "The gap in r²SCAN is usually too narrow, unless a real 4f level lies inside it."], "values": {"conductivity_W_per_m_K": 2.5, "conductivity_by_axis_W_per_m_K": {"a": 2.0, "b": 3.0, "c": 2.5}, "isotopically_pure_conductivity_W_per_m_K": 2.5, "conductivity_in_100_nm_grains_W_per_m_K": 2.0, "conductivity_by_axis_within_one_100_nm_grain_W_per_m_K": {"a": 1.7, "b": 2.5, "c": 1.7}, "frequency_below_which_heat_is_carried_in_100_nm_grains_cm-1": {"50%": 56, "90%": 256}, "percent_of_heat_by_the_lowest_three_branches_in_100_nm_grains": 52, "lattice_thermal_diffusivity_mm2_per_s": 1.0, "isochoric_heat_capacity_MJ_per_m3_K": 2.42, "heat_carriers": {"median_free_path_nm": 28, "median_speed_km_per_s": 2.6, "median_lifetime_ps": 11, "percent_of_heat_capacity_that_carries_half_the_heat": 0.5}, "frequency_below_which_heat_is_carried_cm-1": {"50%": 49, "90%": 183}, "percent_of_heat_by_frequency_cm-1": {"0 to 50": 51, "50 to 100": 27, "100 to 150": 9, "150 to 200": 3, "200 to 250": 2, "250 to 300": 2, "300 to 350": 2, "over 350": 4}, "percent_of_heat_by_branch": {"1": 20, "2": 24, "3": 18, "4": 3, "5": 7, "6": 0, "7 to 108": 28}, "modes_that_carry_the_most_heat": [{"branch": 3, "at": "q = (0, 0, 1/7)", "equivalent_wavevectors": 2, "frequency_cm-1": 35, "speed_km_per_s": 5.2, "lifetime_ps": 30, "percent_of_heat": 6.1}, {"branch": 3, "at": "q = (0, 1/7, 0)", "equivalent_wavevectors": 2, "frequency_cm-1": 48, "speed_km_per_s": 5.5, "lifetime_ps": 14, "percent_of_heat": 4.4}, {"branch": 3, "at": "q = (0, 1/7, 1/7)", "equivalent_wavevectors": 4, "frequency_cm-1": 56, "speed_km_per_s": 4.7, "lifetime_ps": 11, "percent_of_heat": 4.2}, {"branch": 5, "at": "q = (1/3, 0, 1/7)", "equivalent_wavevectors": 4, "frequency_cm-1": 59, "speed_km_per_s": 4.2, "lifetime_ps": 11, "percent_of_heat": 3.6}, {"branch": 2, "at": "q = (0, 0, 1/7)", "equivalent_wavevectors": 2, "frequency_cm-1": 21, "speed_km_per_s": 3.1, "lifetime_ps": 49, "percent_of_heat": 3.6}, {"branch": 2, "at": "q = (1/3, 0, 1/7)", "equivalent_wavevectors": 4, "frequency_cm-1": 32, "speed_km_per_s": 2.8, "lifetime_ps": 22, "percent_of_heat": 3.1}, {"branch": 1, "at": "q = (1/3, 1/7, 1/7)", "equivalent_wavevectors": 8, "frequency_cm-1": 37, "speed_km_per_s": 2.6, "lifetime_ps": 14, "percent_of_heat": 3.0}, {"branch": 2, "at": "q = (0, 1/7, 0)", "equivalent_wavevectors": 2, "frequency_cm-1": 22, "speed_km_per_s": 2.6, "lifetime_ps": 38, "percent_of_heat": 2.8}], "heat_capacity_weighted_anharmonic_linewidth_percent_of_frequency": 3.7, "cubic_forces_at_classical_thermal_displacements_percent_of_harmonic": 15, "four_phonon_percent_of_heat_carrying_phonons_scattering": 15, "tunnelling_percent_of_conductivity": 22}, "structure": {"cell": {"a": 12.556, "b": 5.808, "c": 7.204}, "sites": [["Ba", "4c", 0.0988, 0.25, 0.0764], ["Sm", "4c", 0.2074, 0.25, 0.6186], ["Sm", "4c", 0.4251, 0.25, 0.8989], ["Zn", "4c", 0.3498, 0.25, 0.3089], ["O", "4c", 0.4011, 0.25, 0.5676], ["O", "8d", 0.0654, 0.5065, 0.6691], ["O", "8d", 0.2247, 0.0048, 0.3532]], "relaxed_in": "r²SCAN", "starting_structure": "a measured one from the Crystallography Open Database"}, "ground_state": {"method": "r²SCAN", "program": "our DFT code", "energy_above_hull_meV_per_atom": 0, "magnetic_order_without_4f_moments": "none"}, "notes_on_the_results": {"notes": ["The conductivity would be 15% higher without four-phonon scattering, and unchanged in the relaxation-time approximation.", "Our own correction for the longest sound waves, which phono3py's mesh samples poorly, gives 14% of the conductivity.", "The grains' walls are taken to scatter every phonon. The conductivity in grains includes 0.56 W/(m K) of tunnelling, which was calculated again with the walls' scattering added to the modes' widths. The values by axis within one grain include tunnelling.", "Tunnelling isn't calculated again for the mean values without four-phonon scattering and with one isotope of each element, but is held at 0.56 W/(m K).", "By the fitted force constants, the lowest optical mode at Γ is 48 cm⁻¹, moving the atoms mostly along b, with 47% of its kinetic energy on Sm (36% on Sm2 and 11% on Sm1), 26% on Ba and 20% on O (13% on O3); and the lowest mode of the waves that double the cell, at q = (1/2, 0, 0), is 26 cm⁻¹, moving the atoms mostly along b, with 52% of its kinetic energy on Sm (27% on Sm1 and 25% on Sm2), 22% on Ba, 15% on O and 11% on Zn. Under 40 cm⁻¹ the fit can be off by tens of cm⁻¹, and can hide a weak instability. A mode can be low because its atoms are heavy, so these shares needn't show which atom is held most loosely.", "A separate calculation of its harmonic spectrum, by frozen waves, found no imaginary mode at its own wavevectors."]}, "run_times": {"this_property": ["Drawing of randomly displaced supercells: 4 s on 4 vCPUs (AMD EPYC).", "Our DFT code, r²SCAN single point, 44 runs: from 11 s (108 atoms, 2 k-points) to 76 s (180 atoms, 6 k-points) on 16 vCPUs, summing to 20 min.", "Our DFT code, r²SCAN DFPT permittivity and Born charges with their ground state (36 atoms, 16 k-points, 72-point k-mesh for the field's response in a reduced basis): 8.8 min on 16 vCPUs (AMD EPYC).", "phono3py and FourPhonon, phonon Boltzmann transport with three-phonon scattering and randomly sampled four-phonon processes, after a fit of force constants to given forces (36 atoms, 147 three-phonon q-points): 8.1 min on 16 vCPUs (AMD EPYC).", "Together these used 9.8 vCPU-hours."]}}